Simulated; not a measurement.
{"formula": "LaTaON2", "space_group": "Fmmm", "property": "Seebeck coefficient against doping and temperature", "of": {"carriers": "electrons"}, "method": {"name": "Boltzmann equation at a constant relaxation time, on r²SCAN's bands with spin–orbit coupling", "program": "The DFT code and BoltzTraP2 26.3.1", "known_error": "In our tests on 18 doped crystals with gaps under 1 eV in r²SCAN, it missed 76 measured coefficients by 24 μV/K in the median, and nine in ten by under 100."}, "notes": ["BoltzTraP2 interpolated the bands from 603 k-points that symmetry leaves distinct, and misses further points near the edges by about 1 meV.", "Each mass is that of one parabolic band with as many electrons and the same conductivity or Seebeck coefficient. Those are of the electrons alone, and count the undoped crystal's own among them.", "The values without an axis are for grains of all orientations side by side.", "While one sign of carrier conducts, the coefficient depends on how the relaxation time changes with energy, and not on its length. The second set of values has scattering in proportion to the density of states, which in doped crystals missed measurements by more, nearly always falling short, and sometimes had the wrong sign.", "The highest power factor is sought among the dopings of 10¹⁷ to 10²¹ per cm³ that give the coefficient the carriers' own sign, and leave the Fermi level within 0.5 eV of the gap.", "Doping only moves the Fermi level in the static crystal's bands, which is crude at 10²¹ per cm³. Phonon drag and polarons are left out, and whether the crystal can be so doped or so heated isn't calculated."], "caution": "Some of these results are doubtful; see the notes after them.", "values": {"net_doping_per_cm3": [1e+18, 1e+19, 1e+20, 1e+21], "seebeck_coefficient_microvolt_per_K": {"300 K": [-529, -336, -163, -39], "600 K": [-625, -428, -235, -77], "900 K": [-566, -476, -282, -111]}, "seebeck_coefficient_with_scattering_by_density_of_states_microvolt_per_K": {"300 K": [-422, -234, -107, -17], "600 K": [-552, -356, -178, -42], "900 K": [-554, -416, -226, -70]}, "seebeck_coefficient_by_axis_microvolt_per_K": {"a": {"300 K": [-483, -291, -134, -50], "600 K": [-606, -410, -226, -93], "900 K": [-632, -478, -288, -128]}, "b": {"300 K": [-613, -410, -189, -34], "600 K": [-646, -447, -245, -73], "900 K": [-529, -482, -286, -110]}, "c": {"300 K": [-520, -327, -158, -38], "600 K": [-621, -423, -232, -74], "900 K": [-567, -472, -278, -105]}}, "conductivity_over_relaxation_time_1e18_per_ohm_m_s": {"300 K": [0.074, 0.74, 7.5, 60], "600 K": [0.071, 0.71, 7.0, 58], "900 K": [0.085, 0.66, 6.5, 56]}, "conductivity_over_relaxation_time_by_axis_1e18_per_ohm_m_s": {"a": {"300 K": [0.053, 0.51, 4.0, 31], "600 K": [0.039, 0.38, 3.5, 31], "900 K": [0.042, 0.34, 3.3, 31]}, "b": {"300 K": [0.042, 0.45, 6.3, 55], "600 K": [0.06, 0.6, 6.3, 53], "900 K": [0.078, 0.59, 5.9, 51]}, "c": {"300 K": [0.13, 1.2, 12, 95], "600 K": [0.11, 1.1, 11, 91], "900 K": [0.13, 1.0, 10, 86]}}, "undoped_seebeck_coefficient_microvolt_per_K": {"600 K": -458, "900 K": -322}, "undoped_seebeck_coefficient_with_scattering_by_density_of_states_microvolt_per_K": {"600 K": -632, "900 K": -456}, "undoped_seebeck_coefficient_by_axis_microvolt_per_K": {"a": {"600 K": -824, "900 K": -588}, "b": {"600 K": -257, "900 K": -188}, "c": {"600 K": -482, "900 K": -336}}, "undoped_conductivity_over_relaxation_time_1e18_per_ohm_m_s": {"600 K": 0.00098, "900 K": 0.046}, "undoped_conductivity_over_relaxation_time_by_axis_1e18_per_ohm_m_s": {"a": {"600 K": 0.00043, "900 K": 0.019}, "b": {"600 K": 0.00096, "900 K": 0.046}, "c": {"600 K": 0.0016, "900 K": 0.072}}, "undoped_carriers_of_each_sign_per_cm3": {"600 K": 1e+16, "900 K": 5.1e+17}, "fermi_level_above_the_conduction_band_bottom_eV": {"300 K": [-0.08, -0.02, 0.06, 0.26], "600 K": [-0.23, -0.11, 0.02, 0.25], "900 K": [-0.39, -0.23, -0.04, 0.23]}, "conductivity_mass_in_electron_masses": {"300 K": [0.38, 0.38, 0.38, 0.47], "600 K": [0.4, 0.4, 0.4, 0.48], "900 K": [0.43, 0.43, 0.43, 0.5]}, "seebeck_mass_in_electron_masses": {"300 K": [1.3, 1.4, 1.5, 1.3], "600 K": [1.4, 1.4, 1.4, 1.3], "900 K": [1.4, 1.4, 1.4, 1.4]}, "highest_power_factor_over_relaxation_time_1e10_W_per_m_K2_s": {"300 K": 20, "600 K": 45, "900 K": 74}, "doping_at_that_power_factor_per_cm3": {"300 K": 1e+20, "600 K": 3e+20, "900 K": 5e+20}, "seebeck_coefficient_at_that_power_factor_microvolt_per_K": {"300 K": -144, "600 K": -157, "900 K": -156}, "gap_of_these_bands_eV": 0.98}, "structure": {"cell": {"a": 7.911, "b": 8.031, "c": 8.268}, "sites": [["La", "8i", 0, 0, 0.2459], ["Ta", "8e", 0.25, 0.25, 0], ["O", "8h", 0, 0.3103, 0], ["N", "8f", 0.25, 0.25, 0.25], ["N", "8g", 0.1901, 0, 0]], "relaxed_in": "r²SCAN", "starting_structure": "a calculated one from the Materials Project"}, "ground_state": {"method": "r²SCAN", "program": "dft", "energy_above_hull_meV_per_atom": 50, "magnetic_order": "none"}, "notes_on_the_results": {"notes": ["The undoped crystal's own electrons and holes change the coefficient by 10 μV/K or more up to 10¹⁸ per cm³ at 900 K, and the second set's often at heavier doping and lower temperature too. Those values hang on the gap, and on giving electrons and holes the same relaxation time. r²SCAN usually makes a gap too narrow. HSE06 gives these bands a gap of 1.60 eV.", "The bands have a gap of 0.98 eV, against a gap of 0.99 eV without spin–orbit coupling. r²SCAN puts empty f bands too low and filled ones too high, so these results would be unreliable if the narrow f bands of La lay near a band edge, which this calculation doesn't tell.", "Within 0.3 eV of their bottom, the conduction bands have minima at the zone-boundary point k = (0, 1, 0) (one valley), at Γ (one valley, 0.05 eV higher) and at Γ (one valley, 0.20 eV higher). Here k is in the reciprocal axes of the conventional cell. Valleys with a barrier of under 15 meV between them count as one.", "The undoped values hang on the gap, and the coefficient above all on the assumption that electrons and holes have the same relaxation time. At 600 K they hold only for a perfect crystal, since a real one's defects can outnumber so few carriers. At 300 K the gap is too wide for the sums to give them.", "The remaining notes are on the crystal's structure and ground state.", "The crystal's relaxation began in space group C2/m with 10 atoms in the primitive cell, and ended within 0.03 Å of the higher symmetry of space group Fmmm.", "The crystal lies 50 meV per atom above another structure of this formula, one from OQMD in space group P1.", "At its size, the gap in r²SCAN is typically 20 to 40% too narrow, by our tests, and can be under half the real one."]}, "run_times": {"this_property": ["r²SCAN+SOC single point with band energies, 3 runs (10 atoms, 4×4×4 k-mesh): from 18 s (bands at 91 k-points) to 37 s (bands at 255 k-points) on 16 vCPUs (AMD EPYC), summing to 83 s.", "BoltzTraP2, band interpolation and Boltzmann transport (10 atoms, 7 bands, 603 irreducible k-points): 7 s on 4 vCPUs (Intel Xeon).", "BoltzTraP2, band interpolation and search for valleys (10 atoms, 7 bands, 603 irreducible k-points): 5 s on 4 vCPUs (Intel Xeon).", "Together these used 23 vCPU-minutes."]}}